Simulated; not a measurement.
{"formula": "TiV3W4", "space_group": "Pmmm", "property": "electric field gradients and quadrupole couplings", "method": {"name": "r²SCAN", "program": "dft", "known_error": "In our tests on 74 crystals, 83 quadrupole couplings of various elements lay typically 10% from the measured ones, and within 25% four times in five, though small ones can be far off."}, "notes": ["The gradients are for atoms at rest. Vzz is the tensor's principal value of largest size. A coupling is the size of eQVzz/h, for the isotope's tabulated quadrupole moment Q (Stone, IAEA, INDC(NDS)-0833, 2021). A site's number counts its element's sites in the structure's order.", "Spin–orbit coupling is left out, which can move the gradients at and beside W. In our tests it moved some heavy elements' by next to nothing, and Bi's in Bi₂Se₃ by over half.", "We haven't compared a gradient at W1, W2 and W3 with measurement, so the known error doesn't cover it."], "caution": "Some of these results are doubtful; see the notes after them.", "structure": {"cell": {"a": 3.084, "b": 4.391, "c": 8.719}, "sites": [["Ti", "1a", 0, 0, 0], ["V", "1c", 0, 0, 0.5], ["V", "2r", 0, 0.5, 0.2501], ["W", "1f", 0.5, 0.5, 0], ["W", "1h", 0.5, 0.5, 0.5], ["W", "2s", 0.5, 0, 0.2587]], "relaxed_in": "r²SCAN", "starting_structure": "a calculated one from the Alexandria database"}, "values": {"sites": {"Ti": {"Vzz_1e21_V_per_m2": 0.6, "asymmetry": 0.05, "isotope": "49Ti", "quadrupole_coupling_size_MHz": 3.58, "highest_NQR_line_MHz": 0.767}, "V1": {"Vzz_1e21_V_per_m2": 0.26, "asymmetry": 0.05, "Vzz_axis": "along b", "isotope": "51V", "quadrupole_coupling_size_MHz": 0.322, "highest_NQR_line_MHz": 0.069}, "V2": {"Vzz_1e21_V_per_m2": 0.08, "asymmetry": 0.01, "Vzz_axis": "along b", "isotope": "51V", "quadrupole_coupling_size_MHz": 0.1, "highest_NQR_line_MHz": 0.022}, "W1": {"Vzz_1e21_V_per_m2": 11.6, "asymmetry": 0.69}, "W2": {"Vzz_1e21_V_per_m2": -3.41, "asymmetry": 0.5}, "W3": {"Vzz_1e21_V_per_m2": 4.99, "asymmetry": 0.82}}}, "ground_state": {"method": "r²SCAN", "program": "dft", "energy_above_hull_meV_per_atom": 61, "magnetic_order": "none"}, "notes_on_the_results": {"notes": ["At V1, a coarser mesh of k-points changes the gradient by 7%.", "At V2, a coarser mesh of k-points changes the gradient by 24%.", "By Löwdin's projections, V1's d orbitals hold 4.00 electrons, and dxy + dx²−y² − (dxz + dyz)/2 − dz² is +0.05, with z along the axis of Vzz; V2's d orbitals hold 3.97 electrons, and dxy + dx²−y² − (dxz + dyz)/2 − dz² is +0.01, with z along the axis of Vzz. These counts move charge from anions to cations, so they compare only between sites with like neighbours, and to about 0.03 electron. A positive imbalance makes Vzz more positive, but uneven p orbitals, which aren't counted, often outweigh it.", "At Ti, W1, W2 and W3, a coarser mesh of k-points may change the gradient by up to a quarter, or by 0.04 × 10²¹ V/m² where it is small.", "Where the asymmetry is near 1, Vzz's sign and axis say little."]}, "run_times": {"this_property": ["r²SCAN single point with electric field gradients, 2 runs (8 atoms): 12 s (1,584 k-points) and 23 s (3,328 k-points) on 16 vCPUs (AMD EPYC).", "r²SCAN single point (8 atoms, 704 k-points): 30 s on 4 vCPUs (AMD EPYC).", "Together these used 11 vCPU-minutes."]}}